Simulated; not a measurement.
{"formula": "Zr3Ti2", "space_group": "C2/c", "property": "relaxed structure and formation energy", "method": {"name": "r²SCAN", "program": "dft", "known_error": "On alloys and other crystals with few anions or none in our tests, it missed measured formation enthalpies by 0.05 eV per atom and volumes by 1.5% on average. Its competing phases and elements may have used any of our builds. Put on one zero, their energies agreed within 0.13 meV per atom in nine of ten, but about one magnetic run in fifty ended in another state."}, "notes": ["A learned potential took the relaxation's first steps, and DFT finished it. No distortion of lower symmetry was looked for, except any that an order of spins or orbitals brings, so the crystal may be unstable against one.", "The hull is built from a list of measured and predicted phases of these elements, in the same method. Most of those were relaxed by a learned potential and then loosely by DFT, which in a few left the potential's cell as it was.", "In our tests the cohesive energies of 22 transition metals missed by 0.4 eV per atom on average, and a compound carries its elements' errors in proportion.", "The states at the Fermi level are averaged over about 0.1 eV.", "A label such as Zr1 counts that element's sites, in the structure's order.", "The formation energy is relative to ω-Zr (lower in r²SCAN than its usual form) and ω-Ti (lower in r²SCAN than its usual form).", "Our list of phases has no other structure of this formula, so none was compared."], "structure": {"cell": {"a": 10.365, "b": 5.416, "c": 7.952, "beta": 109.59}, "sites": [["Zr", "4e", 0, 0.2029, 0.25], ["Zr", "8f", 0.1861, 0.1655, 0.6452], ["Ti", "8f", 0.1076, 0.343, 0.9586]], "relaxed_in": "r²SCAN", "before_relaxation": {"source": "a calculated one from the Alexandria database", "space_group": "C2/c", "cell": {"a": 10.394, "b": 5.393, "c": 7.958, "beta": 109.75}, "sites": [["Zr", "4e", 0, 0.2011, 0.25], ["Zr", "8f", 0.1877, 0.1677, 0.6457], ["Ti", "8f", 0.1068, 0.34, 0.9578]]}}, "values": {"formation_energy_eV_per_atom": 0.056, "energy_above_hull_meV_per_atom": 56, "cohesive_energy_eV_per_atom": 5.23, "band_gap_eV": 0.0, "states_at_fermi_level_per_eV_per_atom": 0.85, "unenhanced_sommerfeld_coefficient_mJ_per_K2_per_mol_of_atoms": 2.0, "density_g_per_cm3": 5.83, "volume_Å3_per_atom": 21.03, "magnetic_order": "none", "dimensions_of_bonding": 3, "is_polar": false, "nearest_neighbours_Å": {"Zr–Ti": 2.97}, "neighbours": {"Zr1": "6 Ti (2 at 2.97, 2 at 2.99 and 2 at 3.39 Å) and 6 Zr (2 at 3.08, 2 at 3.09 and 2 at 3.16 Å) [anticuboctahedron]", "Zr2": "6 Ti at 3.02 to 3.16 Å and 6 Zr at 3.08 to 3.22 Å [anticuboctahedron]", "Ti": "9 Zr at 2.97 to 3.39 Å and 3 Ti (1 at 2.98, 1 at 3.05 and 1 at 3.32 Å) [anticuboctahedron]"}, "lowest_mixture_of_other_formulas": [{"formula": "Zr", "share_of_atoms": 0.6}, {"formula": "Ti", "share_of_atoms": 0.4}], "energy_above_that_mixture_meV_per_atom": 56}, "notes_on_the_results": {"notes": ["The relaxed crystal is itself among the listed phases, one from Alexandria.", "No lower state came from starting with parallel or opposed spins."]}, "run_times": {"relaxation_and_ground_state": ["The learned potential PET-MAD, first guess at the structure, which DFT may not use (10 atoms): 8 s on 4 vCPUs (Intel Xeon).", "r²SCAN single point, 2 runs (10 atoms): 17 s (48 k-points, spin-polarised) and 24 s (192 k-points, light settings) on 4 vCPUs.", "r²SCAN single point, 9 runs: from 9 s (10 atoms, 192 k-points, spin-polarised, light settings) to 39 s (20 atoms, 96 k-points, spin-polarised, light settings) on 16 vCPUs (AMD EPYC), summing to 2.6 min.", "r²SCAN relaxation (10 atoms, 192 k-points, 6 steps): 17 s on 16 vCPUs (AMD EPYC).", "r²SCAN single point with band energies (10 atoms, 240 k-points, bands at 297 k-points): 16 s on 16 vCPUs (AMD EPYC).", "Together these used 54 vCPU-minutes."]}}